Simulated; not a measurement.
{"formula": "Sr2Ag4In3Ga", "space_group": "P-4m2", "property": "optical response and colour of a metal", "method": {"name": "r²SCAN", "program": "dft", "known_error": "In our tests on 21 metals, its reflectance near 633 nm missed the measured one by 4 percentage points in the median, but by 19 to 28 in copper, TiN and AuAl₂, and in an earlier test by 38 in VN."}, "notes": ["The spectrum is that of independent particles, without local fields or spin–orbit coupling. The free electrons' damping isn't calculated, but taken as 0.1 eV. The transitions between bands are smeared by 0.1 eV, and their lifetimes, which would smooth peaks and dips, are left out.", "A reflectance is a flat surface's at normal incidence, and the colour is that of its mirror reflection in daylight. They and ε are means over polarisations. The film is free-standing and has that mean ε, and the sunlight is AM1.5G. The sphere is far smaller than the wavelength, and a value for a range is a mean over photon energy.", "r²SCAN puts the filled d bands of Ag too high, so any transitions from them begin too low, in a true metal by some tenths of an eV.", "The lowest plasmon is taken as the first energy at which ε₁ rises through zero with an ε₂ under 2, or under 5 if that zero is sharp. The strongest peak of energy loss can lie far higher. Over 8 eV ε₁ often grazes zero, so the plasmon can be many eV wide, and another zero could have counted. Its energy hasn't been tested against measurement."], "structure": {"cell": {"a": 4.583, "c": 11.699}, "sites": [["Sr", "2g", 0, 0.5, 0.2558], ["Ag", "1a", 0, 0, 0], ["Ag", "1b", 0.5, 0.5, 0], ["Ag", "2g", 0, 0.5, 0.6309], ["In", "1c", 0.5, 0.5, 0.5], ["In", "2g", 0, 0.5, 0.8656], ["Ga", "1d", 0, 0, 0.5]], "relaxed_in": "r²SCAN", "starting_structure": "a calculated one from the Alexandria database"}, "values": {"unscreened_plasma_energy_of_free_electrons_eV": 5.53, "least_unscreened_plasma_energy_over_polarisations_eV": 4.29, "polarisation_of_plasmon_and_onset": "across c", "lowest_plasmon_eV": 9.78, "interband_onset_eV": null, "reflectance_percent": {"450 nm": 63, "550 nm": 77, "633 nm": 79, "650 nm": 80}, "permittivity_at_633_nm": {"ε1": -16, "ε2": 8.9}, "interband_ε2": {"0.5 eV": 63, "0.75 eV": 40, "1 eV": 28, "1.25 eV": 24, "1.5 eV": 20, "2 eV": 8.0, "3 eV": 3.7, "5 eV": 4.2}, "plasmonic_quality_−ε1/ε2_at_633_nm": 1.7, "colour_CIELAB": {"L*": 90, "a*": -4, "b*": 12, "C*": 13}, "sunlight_absorbed_by_an_opaque_piece_percent": 25, "daylight_through_a_10_nm_film_percent": 43, "width_of_hyperbolic_range_eV": 0.0, "absorption_of_a_small_sphere_in_water_um2_per_um3": {"400 to 700 nm": 37, "700 to 1350 nm": 3.4}, "mean_interband_ε2_from_800_to_2500_nm": 32}, "ground_state": {"method": "r²SCAN", "program": "dft", "energy_above_hull_meV_per_atom": 63, "magnetic_order": "none"}, "notes_on_the_results": {"notes": ["The free electrons' plasma energy is 5.53 eV (6.1 across c and 4.3 along c). The plasmon is given for light polarised across c, where the crystal conducts best. With the transitions between bands, the lowest plasmon lies at 9.78 eV, where that polarisation's ε₁ rises through zero and ε₂, with the free electrons' part, is 1.1. By axis, the lowest plasmons are: none under 8 eV across c and 2.94 eV along c.", "Up to 8 eV, the mean ε₂ of the transitions between bands has a local peak of 6.7 at 3.9 eV. For light polarised across c, the ε₂ of the transitions between bands is already over 1 at 0.3 eV, the lowest energy that is looked at, so no onset is given. A clear window, in which it stays under 1 just above the plasmon, is looked for only where the plasmon lies under 5 eV.", "Between 0.5 and 5 eV, a small sphere of it in water absorbs with its most prominent peak at 2.79 eV, where its cross-section for each volume is 77 μm² per μm³ and ε is −2.4 + 2.5i for the polarisation that absorbs most. By 5 eV that cross-section has risen further, to 99. The sphere's plasmon needs ε₁ near −3.5 and a small ε₂.", "From 2.94 eV to 3.86 eV, ε₁ is negative for one polarisation and positive for another. But to count as hyperbolic it has to be larger in size than ε₂ in both, and no such range is 0.05 eV wide. Within that stretch it comes nearest at 3.08 eV, where ε is −2.5 + 4.3i across c and 1.4 + 4.7i along c."]}, "run_times": {"this_property": ["r²SCAN single point with independent-particle optics (10 atoms, 256 k-points, 128-point k-mesh for the optics, 157 bands, k·p interpolation between the k-points): 2.3 min on 4 vCPUs (AMD EPYC)."]}}